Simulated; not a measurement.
{"formula": "RuIrF6", "space_group": "P312", "property": "magnetic ordering temperature, exchange couplings and magnons", "method": {"name": "r²SCAN fit to collinear orders' energies, with a classical Monte Carlo", "program": "The DFT code and UppASD 6.0.2", "known_error": "On insulators in our tests, it came within a quarter of the measured ordering temperature for 8 of 17, and was mostly too high."}, "notes": ["The couplings are from the energies of collinear orders, with the relaxed crystal held. 18 runs were made, in cells of up to 32 atoms. The k-meshes have 48 to 144 points.", "The magnons are from linear spin-wave theory without anisotropy.", "The Curie–Weiss temperature is much rougher than an ordering temperature, and can have the wrong sign where couplings compete.", "A coupling's neighbours are the number of such pairs that an atom of its first site has, on average.", "With the same couplings, quantum spins S would have mean-field and Curie–Weiss temperatures (S + 1)/S times as large as these classical ones.", "The values leave out spin–orbit coupling.", "The remaining notes are on the crystal's structure and ground state.", "With spin–orbit coupling a gap in r²SCAN is usually too narrow, so it needn't be nearer the real one than the gap without.", "The magnetic orders were compared without spin–orbit coupling, which is strong on Ru, and can change which is lowest.", "r²SCAN can choose the wrong magnetic order, or give one to a crystal that really has none."], "caution": "The crystal's structure or ground state is in some doubt; see the notes after the results.", "structure": {"cell": {"a": 4.882, "c": 4.582}, "sites": [["Ru", "1a", 0, 0, 0], ["Ir", "1d", "1/3", "2/3", 0.5], ["F", "6l", 0.3395, 0.0098, 0.2532]], "relaxed_in": "r²SCAN", "starting_structure": "a calculated one from the Alexandria database"}, "values": {"neel_temperature_K": 6.1, "mean_field_temperature_K": 12, "curie_weiss_temperature_K": -5.3, "model_keeps_the_order": true, "magnon_bandwidth_meV": 6.9, "fastest_magnon_speed_km_per_s": 3.0, "slowest_magnon_speed_km_per_s": 1.2, "mean_spins_with_what_they_induce_μB": {"Ru": 1.0}, "chief_couplings": [{"pair": "Ru–Ru", "distance_Å": 4.58, "neighbours": 2, "spins": "opposed", "J_meV": -1.24}, {"pair": "Ru–Ru", "distance_Å": 4.88, "neighbours": 6, "spins": "parallel", "J_meV": 0.14}, {"pair": "Ru–Ru", "distance_Å": 6.7, "neighbours": 6, "spins": "opposed", "J_meV": 0.05}, {"pair": "Ru–Ru", "distance_Å": 6.7, "neighbours": 6, "spins": "opposed", "J_meV": -0.01}, {"pair": "Ru–Ru", "distance_Å": 9.16, "neighbours": 2, "spins": "parallel", "J_meV": -0.01}]}, "ground_state": {"method": "r²SCAN", "program": "dft", "energy_above_hull_meV_per_atom": 34, "magnetic_order": "antiferromagnetic"}, "notes_on_the_results": {"notes": ["They are fitted to E = −Σ J e·e over pairs of unit vectors, so a positive J favours parallel spins. There are 6 couplings, out to 9.2 Å, which take in those of longer bonds. Of the couplings, 1 is too small to tell from none, and taken as none. The fit misses the energies by 0.01 meV per spin, where those energies span 2.9 meV per spin.", "All of one atom's couplings add up to: Ru +3.03 meV. In such a sum each counts as positive where it favours this order. In the model, parallel spins lie 2.2 meV per spin above this order, with the structure held.", "In the model this order is stable against every small turn, so no spiral, canting or other order lies lower.", "The remaining notes are on the crystal's structure and ground state.", "Without a U, the gap in r²SCAN of a compound with moments on an open d shell can be several times too narrow."]}, "run_times": {"this_property": ["r²SCAN single point, 2 runs (16 atoms, 144 k-points, spin-polarised): 23 to 27 s each on 4 vCPUs (Intel Xeon).", "r²SCAN single point, 16 runs (spin-polarised): from 8 s (16 atoms, 96 k-points) to 64 s (32 atoms, 63 k-points) on 16 vCPUs, summing to 7.7 min.", "UppASD, classical Heisenberg Monte Carlo temperature scan with the model's ground state and spin waves (2 spins and 22 couplings per cell, supercells of some thousands of spins): 18 s on 16 vCPUs (Intel Xeon).", "Together these used 2.2 vCPU-hours."]}}